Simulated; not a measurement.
{"formula": "Ta3Au4", "space_group": "I4/mmm", "property": "Bader charges", "method": {"name": "r²SCAN, with Bader's analysis of the density", "program": "our DFT code", "known_error": "In our tests on over 100 crystals, our DFT code's and VASP's mean charges of an element differed by 0.01 e in the median, and by about 0.3 e at most, in perchlorates, where our DFT code's match a calculation with all the electrons."}, "notes": ["Sites are numbered by element in the order of the structure's list, and are given only where an element's atoms differ by 0.05 e or more.", "A Bader charge is not an oxidation state: in a salt it's usually smaller, and in an alloy it also counts how the atoms share the space.", "Our own script averages the atoms' charges, and gives any maximum of the density on a bond between two like atoms of a non-metal or metalloid to those atoms.", "Electrons between the atoms, as in an electride, count as an atom's unless the density has a maximum there.", "The values leave out spin–orbit coupling."], "caution": "The crystal's structure or ground state is in some doubt; see the notes after the results.", "structure": {"cell": {"a": 3.434, "c": 20.693}, "sites": [["Ta", "2a", 0, 0, 0], ["Ta", "4e", 0, 0, 0.2857], ["Au", "4e", 0, 0, 0.1408], ["Au", "4e", 0, 0, 0.4292]], "relaxed_in": "r²SCAN", "starting_structure": "a calculated one from the Alexandria database"}, "values": {"mean_charges_e": {"Ta": 1.04, "Au": -0.78}, "charges_of_unlike_sites_e": {"Ta1": 1.52, "Ta2": 0.8}, "mean_basin_volumes_Å3": {"Ta": 15.1, "Au": 19.2}}, "ground_state": {"method": "r²SCAN", "program": "our DFT code", "energy_above_hull_meV_per_atom": 65, "magnetic_order": "none", "kind_of_order_is_decided_in_this_method": false}, "notes_on_the_results": {"notes": ["The remaining notes are on the crystal's structure and ground state.", "The magnetic order is undecided, since the lowest states are too close to rank with confidence."]}, "run_times": {"this_property": ["Our DFT code, r²SCAN single point with Bader charges (7 atoms, 784 k-points): 28 s on 4 vCPUs (Intel Xeon)."]}}